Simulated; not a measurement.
{"formula": "CuIn3Sn", "space_group": "C2/m", "property": "band gap", "method": {"name": "HSE06, without phonons or spin–orbit coupling", "program": "dft", "known_error": "In our tests HSE06 closed several narrow gaps, of up to 0.3 eV, and an optical one of 0.75 eV. A zero can also be false where the real crystal has a lower symmetry."}, "notes": ["The remaining notes are on the crystal's structure and ground state.", "r²SCAN puts grey tin, the reference for Sn, about 0.1 eV per atom too far below white tin, the metal (against the real difference in Mehl et al., arXiv:2010.07168). So a metal's formation energy can be about 0.1 eV too high for each Sn atom, as our fit to measured intermetallics also finds, with a wide scatter. That changes its energy above the hull only where elemental Sn is a competing phase."], "caution": "The crystal's structure or ground state is in some doubt; see the notes after the results.", "values": {"band_gap_eV": 0.0, "band_gap_with_spin_orbit_eV": null}, "structure": {"cell": {"a": 21.068, "b": 3.404, "c": 6.535, "beta": 91.16}, "sites": [["Cu", "4i", 0.0543, 0, 0.4235], ["In", "4i", 0.1204, 0, 0.0721], ["In", "4i", 0.2381, 0, 0.7953], ["In", "4i", 0.347, 0, 0.5071], ["Sn", "4i", 0.4696, 0, 0.2408]], "relaxed_in": "r²SCAN", "starting_structure": "a calculated one from the Alexandria database"}, "ground_state": {"method": "r²SCAN", "program": "dft", "energy_above_hull_meV_per_atom": 92, "band_gap_eV": 0.0, "band_gap_with_spin_orbit_eV": 0.0, "magnetic_order": "none"}, "notes_on_the_results": {"notes": ["HSE06 with spin–orbit coupling wasn't run, since so plain a metal would have no gap with it either.", "The remaining notes are on the crystal's structure and ground state.", "The crystal's relaxation moved far from the starting structure."]}, "run_times": {"this_property": ["HSE06 single point with band energies (10 atoms, 64 k-points, bands at 11 k-points): 38 s on 16 vCPUs (AMD EPYC)."]}}